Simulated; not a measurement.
{"fragment": "RuF5", "formula": "RuF5", "covered_by": "B*, 24 in the cell, or 23.6 a nm²", "face": "Ru(0001)", "about": "Part of a network of reactions for the thermal atomic layer deposition of Ru on itself. The slab was cut from the crystal at rev-vdW-DF2's lattice (a = 2.711, c = 4.276 Å), and is 6.4 Å thick, with its lowest 50% of atoms held. In rev-vdW-DF2's tests of this slab with Cl, CO and an adatom, a finer k-mesh than the energies' moved an energy of adsorption by up to 0.01 eV (0.5%), a wider cell (where the site was the same) by 0.01 eV (0.6%), and more held layers by 0.07 eV (3.3%), where the percentages are of those energies' mean size.", "method": "Plane-wave PAW DFT in our DFT code. rev-vdW-DF2 made the structures and vibrations, from starts that learned potentials proposed, and r²SCAN+rVV10, optB88-vdW and RPBE are single points on those structures. optB88-vdW is close kin to rev-vdW-DF2, so their agreement shows little. RPBE has no dispersion, so it binds large fragments too weakly, to the slab and to each other. A star marks what is adsorbed. Energies are electronic, with no zero-point energy unless they say so. PET-MAD ran with D3 dispersion. The slab is Ru64, with its lowest 32 atoms held, in a cell of 1.02 nm² by 25 Å, with a dipole correction. Its k-mesh is 2×2 shifted for structures and 3×3 shifted for energies, which are extrapolated from a Gaussian smearing of 0.2 eV. Each energy had a search for lower electronic states. rev-vdW-DF2's also tested for a magnet, and the other methods have spin only where it found one. In a bond or a structure the slab's atoms are marked (s) and the layer's (l), and z is from the slab's highest atom under the layer alone. Atoms count as bonded within 1.22 times the sum of their covalent radii plus 0.1 Å, and hollows of different stacking aren't told apart. Wavenumbers are with the slab held still, so by the reduced mass the stretch of a bond to one of its atoms is too low, by up to about half where that atom is much the lighter. The layer is held still too, so the stretch of a heavy atom's bond to one of its light atoms can be several times too low. The layer serves as the surface. Its atoms stay near their places in the lowest arrangement found in which all touch the slab, and none of the slab's moves by over about 1.8 Å. Each energy is taken against that layer alone. Whatever the equation names is added to the whole layer. Whether such a layer would form, or last at a process's temperature, isn't tested here.", "the_layer_alone_in_rev-vdW-DF2": {"copies_by_their_bonds": {"B to 3 Ru": 14, "B to 2 Ru": 7, "B to 1 Ru": 3}, "contacts_of_bonding_length_between_copies": {"B–B": 40}}, "known_errors": ["Against 9 binding energies of H, O and small molecules on Ru, Rh and Ir, derived from measurements, the mean absolute error was 0.33 eV (29% of the mean size) in rev-vdW-DF2, 0.49 (43%) in r²SCAN+rVV10, 0.33 (29%) in optB88-vdW and 0.29 (25%) in RPBE. In rev-vdW-DF2, all of them were too strong. RPBE's error is mostly that of NH₃ and two alkanes, which it binds too weakly or not at all. In rev-vdW-DF2, 7 differences between them of over 0.2 eV (0.61 on average) were 25% off, and 100% had the right sign. So rev-vdW-DF2 missed our pass mark (0.2 eV and 25%, with differences under 50% off and 85% right in sign). Trends between faces are barely tested. No measured case had a halogen, a precursor or a large ligand, or was on Mo or a compound.", "In all 26 whole reactions that were checked against tabulated enthalpies (of metal halides, carbonyls and RuO₄), all four methods put the way from the gaseous precursor to the film too far uphill, by a mean 1.6 to 1.9 eV a molecule (47% to 57% of the mean size). Their spread doesn't show this error, and how it's shared among the steps is unknown.", "That check is of clean faces. Among spectators only two values were checked, water's binding among O on Ru and CO's barrier to burning among O on Rh (with 0.44 of a layer, against the measured 0.5), and the mean absolute error was 0.18 eV (20% of the mean size) in rev-vdW-DF2, 0.33 (37%) in r²SCAN+rVV10, 0.18 (21%) in optB88-vdW and 0.27 (30%) in RPBE. These are too few for a pass.", "A lower arrangement may exist. A fragment that is no step's reactant has seldom had such a start.", "Of 161 random states and tops on covered faces, a search twice as long from another seed found one lower by over 0.1 eV for 29 (18%), by 1.12 eV at most, and only a higher one for 25. It found one for 1 of the 2 that had none.", "In 14 random cases with no spin in the narrower cells, VASP's r²SCAN+rVV10 gave the saddles' heights over their two ends within 0.008 eV of this program's on average (1.0% of their mean size), and 0.04 eV at worst."], "search": "The learned potential PET-MAD relaxed 112 starts, and then 96 changes to the lowest. The starts brought the free molecule down onto the layer, and as that could bond its centre to the surface, 72 more were docked. Another learned potential relaxed the lowest again, with more starts. DFT relaxed 5 of the proposed structures.", "reaction": "RuF5(g) → RuF5*", "its_energy_eV": {"covered": {"rev-vdW-DF2": -5.33, "r²SCAN+rVV10": -5.48, "optB88-vdW": -5.47, "RPBE": -3.81, "range": "1.67 eV, 33% of their mean size (0.15 eV without RPBE)", "signs": "agree"}, "clean": {"rev-vdW-DF2": -4.43, "r²SCAN+rVV10": -4.91, "optB88-vdW": -4.51, "RPBE": -2.82}}, "rise_from_the_clean_face_eV": {"rev-vdW-DF2": -0.9, "r²SCAN+rVV10": -0.57, "optB88-vdW": -0.96, "RPBE": -0.99, "range": "0.42 eV, 49% of their mean size (0.39 eV without RPBE)", "signs": "agree"}, "in_rev-vdW-DF2": {"bonded": "Ru to 2 B; F to 1 B (×4)", "bonded_on_the_clean_face": "Ru to 3 Ru; F to 1 Ru (×4)", "bonds_to_the_slab_Å": {"Ru1–B(l)": [2.0, 2.17], "F3–B(l)": [1.42], "F4–B(l)": [1.46], "F5–B(l)": [1.4], "F6–B(l)": [1.47]}, "own_bonds_Å": {"Ru1–F2": 1.95, "Ru1–F3": 2.15, "Ru1–F4": 2.13, "Ru1–F5": 2.13, "Ru1–F6": 2.1}, "bader_charge_e": -2.49, "bader_charges_e": {"Ru1": 1.18, "F2": -0.61, "F3": -0.77, "F4": -0.77, "F5": -0.79, "F6": -0.73}, "work_function_eV": {"the_layer_alone": 5.31, "with_it": 6.25}, "structure_Å": "Ru1 0.00 0.00 3.20; F2 -0.76 -0.58 4.90; F3 -1.55 1.48 3.34; F4 1.32 -1.65 2.97; F5 -1.37 -1.52 2.61; F6 1.21 1.70 3.45; B(l) 0.21 0.25 1.23; B(l) 1.42 1.20 2.09; B(l) -2.27 1.81 2.15; B(l) 1.92 -2.09 1.71; B(l) -1.67 -1.51 1.24"}, "doubts": ["Some of these results are doubtful; see the notes after them."], "notes_on_the_results": {"doubts": ["RuF5* moves an atom of the slab or the layer by 1.47 Å, so it doesn't simply lie on the face as that was cut.", "In rev-vdW-DF2 3 of 5 starts of RuF5* didn't stay as they were. The lowest of those became RuF* + 4 F*, 3.31 eV below the given state, which may be short-lived.", "On PET-MAD 16 of 112 starts of RuF5* broke up, so it may split as it lands. Its state is only the lowest that stayed whole."]}, "run_times": ["a search for a fragment's layers with the learned potential PET-MAD (88 atoms): 1,464 s on 16 vCPUs (AMD EPYC).", "anneals by molecular dynamics, and relaxations with a learned potential, and not DFT (88 atoms): 87 s on one shared H100.", "relaxations with a learned potential, and not DFT, 2 runs (88 to 94 atoms): 2 to 13 s each on one shared H100.", "rev-vdW-DF2 relaxation of a slab in our DFT code, 10 runs (88 to 94 atoms): 61 to 892 s each on 16 vCPUs (AMD EPYC, Intel Xeon).", "rev-vdW-DF2 single point on a slab in our DFT code, with a search for lower electronic states, 5 runs (88 to 94 atoms): 57 to 516 s each on 16 vCPUs (AMD EPYC, Intel Xeon).", "a search for a fragment's poses with the learned potential PET-MAD (94 atoms): 2,445 s on 16 vCPUs (Intel Xeon).", "r²SCAN+rVV10 single point on a slab in our DFT code, with a search for lower electronic states, 2 runs (88 to 94 atoms): 378 to 493 s each on 16 vCPUs (Intel Xeon).", "optB88-vdW single point on a slab in our DFT code, with a search for lower electronic states, 2 runs (88 to 94 atoms): 52 to 69 s each on 16 vCPUs (AMD EPYC, Intel Xeon).", "RPBE single point on a slab in our DFT code, with a search for lower electronic states, 2 runs (88 to 94 atoms): 123 to 204 s each on 16 vCPUs (Intel Xeon).", "rev-vdW-DF2 force constants of an adsorbate by finite differences in our DFT code (94 atoms): 981 s on 16 vCPUs (Intel Xeon)."]}